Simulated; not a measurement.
{"formula": "Na2Li2TiSe4", "space_group": "I-42m", "property": "spin–orbit splittings at the band edges", "method": {"name": "r²SCAN with spin–orbit coupling", "program": "dft", "known_error": "In our tests on 11 semiconductors with no atom heavier than tellurium, r²SCAN's split-off energies were typically 5% under the measured ones (in Carrier and Wei, arXiv:cond-mat/0403409), while its gaps are usually too narrow, and its spin splittings have had only one test against measurement (Sakano et al., arXiv:1205.3005)."}, "notes": ["The bands, and so the gap, were made self-consistent with spin–orbit coupling, with no atom moved.", "Coordinates of k are in the reciprocal axes of the conventional cell.", "The remaining notes are on the crystal's structure and ground state.", "The gap in r²SCAN+rVV10 is typically 20 to 30% too narrow, by our tests."], "structure": {"cell": {"a": 6.272, "c": 12.434}, "sites": [["Na", "4e", 0, 0, 0.2815], ["Li", "4c", 0, 0.5, 0], ["Ti", "2a", 0, 0, 0], ["Se", "8i", 0.2214, 0.2214, 0.1072]], "relaxed_in": "r²SCAN+rVV10", "starting_structure": "a calculated one, made by putting other elements into a structure from the Materials Project or the Crystallography Open Database and relaxing it with the learned potential PET-OMat"}, "values": {"r²SCAN_gap_without_the_coupling_eV": 2.51, "r²SCAN_gap_with_the_coupling_eV": 2.45, "valence_top_at": "near k = (0.44, 0.44, 0)", "conduction_bottom_at": "zone-boundary point k = (0, 0, 1)", "valence_spin_splitting_meV": 56, "valence_spin_splitting_coefficient_α_eV_Å": 0.4, "conduction_spin_splitting_meV": 0, "conduction_spin_splitting_coefficient_α_eV_Å": "under 0.05"}, "ground_state": {"method": "r²SCAN+rVV10", "program": "dft", "energy_above_hull_meV_per_atom": 45, "magnetic_order": "none"}, "notes_on_the_results": {"notes": ["Without the coupling, the valence edge at the zone-boundary point k = (0.5, 0.5, 0) has three levels within 361 meV. With it, the second pair of levels there lies 117 meV lower than the first, and the third 425 meV lower. The closest fit to one threefold level has a split-off energy of 181 meV. That doesn't count as a value, since levels so far apart may be unrelated, and fit by chance.", "Without the coupling, the conduction edge isn't a threefold level that lies clear of the other bands, so it gets no split-off energy.", "Spins at the valence edge: the band's two branches lie 56 meV apart. The edge lies 0.079 Å⁻¹ from the zone-boundary point k = (0.5, 0.5, 0), where time reversal makes them meet, and 13 meV higher than the band there. Near that point they part by 2αk, with a linear coefficient α of 0.40 eV Å along [1 1 0], 0.08 along [1 −1 0], and next to nothing at right angles to both. The spins keep mostly to one axis, along [1 −1 0]. Their component along it makes up 99% of their squared length, with each direction of k weighted by its splitting squared. The points that are equivalent to it, or nearly, have other axes, and over them all the share is 50%. Rashba's pattern makes up 58% of the spins' squared length, with the same weights.", "Spins at the conduction edge: the band's two branches lie within 1 meV of each other. Near the zone-boundary point k = (0, 0, 1) they have no splitting that is linear in k, or one with a coefficient under 0.05 eV Å. The fit gives about 0.037, which is too small to be resolved here."]}, "run_times": {"this_property": ["r²SCAN single point, 2 runs (9 atoms): 15 s (147 k-points) and 21 s (36 k-points) on 4 vCPUs (Intel Xeon).", "r²SCAN single point with band energies, 3 runs (9 atoms, 36 k-points): from 17 s (bands at 30 k-points) to 23 s (bands at 42 k-points) on 4 vCPUs (Intel Xeon), summing to 61 s.", "r²SCAN+SOC single point with band energies (9 atoms, 36 k-points, with a search for the band edges over many further k-points): 22 s on 16 vCPUs (Intel Xeon).", "Together these used 12 vCPU-minutes."]}}